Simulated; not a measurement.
{"material": "Na(110) on GaN(10−10) (wurtzite structure)", "family": "metal films on covalent crystals", "design": {"metal": "Na(110)", "substrate": "GaN(10-10)"}, "interface": "Na(110) on GaN(10−10) (wurtzite structure)", "metal_structure": "bcc", "model": "A clean film on a clean face, at 0 K. It is strained to a common cell with at least six of its atoms to a layer, and never to a smaller one or a multiple of that, even where the two lattices match, so it usually meets the face at many different sites. The work of adhesion is the work to part them, or twice the metal's surface energy if that is less. The contact angle follows from it by the Young–Dupré equation.", "method": "r²SCAN+rVV10 with PAW at 450 eV, in the DFT code. The learned potential PET-MAD searched for the face's reconstruction and the film's placing, and DFT relaxed the lowest that it found, with the ceramic's lower half held and the film's outer layers rigid. There is no dipole correction. Each material's crystal and surface energy, and an insulator's band edges, were calculated once beforehand, and aren't among this design's timed runs.", "check_against_measurements": {"summary": "This method failed its check. The work of adhesion was compared with published wetting, mostly read at second hand. Nearly all is of liquid drops, whose works were divided by 0.78, the median ratio of the liquids' measured tensions to the calculated surface energies. On 27 pairs, changes were 0.65 J/m² off, where 0.45 was allowed and predicting none gives 0.61, and the values were 0.7 J/m² too high on average, perhaps because the measured faces were oxidised. Changes of metal on one crystal were 0.44 off, against 0.70, and changes of crystal 0.92, against 0.36. The angle was not scored, and the height and the barrier are unchecked. Only six of the listed crystals were compared, and no film of Sb, Bi or a compound.", "properties": {}}, "warnings": ["A barrier below about 1 eV may be no barrier at all, since r²SCAN's Fermi level stops near its own conduction edge, which lies up to 0.8 eV below HSE06's."], "caution": "Some of these results are doubtful; see the notes after them.", "work_of_adhesion_J_per_m2": 0.53, "work_to_part_J_per_m2": 1.07, "work_to_part_before_sides_relax_J_per_m2": 1.73, "work_to_part_by_PET_MAD_J_per_m2": 0.98, "given_back_as_sides_relax_J_per_m2": {"film": 0.16, "ceramic": 0.5}, "contact_angle_degrees": 0, "metal_surface_energy_J_per_m2": 0.26, "ceramic_surface_energy_mean_of_both_faces_J_per_m2": 2.07, "first_layer_above_highest_ceramic_atom_angstrom": 1.97, "first_layer_to_nearest_ceramic_atom": {"Na–Ga": {"least_angstrom": 2.76, "mean_angstrom": 2.89, "film_atoms": 11, "film_atoms_near_the_least": 11, "near_means_within_angstrom": 0.35}, "Na–N": {"least_angstrom": 2.49, "mean_angstrom": 2.87, "film_atoms": 11, "film_atoms_near_the_least": 8, "near_means_within_angstrom": 0.35}}, "in_the_top_angstrom_of_a_cell_of_the_bare_face": "2 N and 2 Ga", "area_angstrom2": 131.4, "film_principal_strains": [-0.0073, -0.0392], "angle_as_laid_between_film_shortest_in_plane_bond_and_face_shortest_repeat_degrees": 42.1, "k_mesh": [3, 2, 1], "electron_barrier_with_HSE06_edges_eV": 0.98, "ceramic_HSE06_gap_on_its_mesh_eV": 3.25, "barrier_range_over_the_middle_atoms_eV": 0.42, "barrier_definition": "The bulk's HSE06 conduction edge, lined up on the electrostatic potential at the slab's middle atoms, less the slab's r²SCAN+rVV10 Fermi level. The range is the span of those atoms' line-ups. That span is between single sites of a thin, relaxed slab, and isn't the mean's error. In 173 test designs the innermost atoms alone moved the mean by at most about 0.25 eV.", "bulk_HSE06_and_r2SCAN_edges_seconds_on_16_CPUs": 12, "structure_relaxed_by_PET_MAD": {"cell_angstrom": [[-9.529, -5.173, 0.0], [6.352, -10.345, 0.0], [0.0, 0.0, 28.998]], "elements": ["Ga", "Ga", "Ga", "Ga", "Ga", "Ga", "Ga", "Ga", "N", "N", "N", "N", "N", "N", "N", "N", "Ga", "Ga", "Ga", "Ga", "Ga", "Ga", "Ga", "Ga", "N", "N", "N", "N", "N", "N", "N", "N", "Ga", "Ga", "Ga", "Ga", "Ga", "Ga", "Ga", "Ga", "N", "N", "N", "N", "N", "N", "N", "N", "Ga", "Ga", "Ga", "Ga", "Ga", "Ga", "Ga", "Ga", "N", "N", "N", "N", "N", "N", "N", "N", "Ga", "Ga", "Ga", "Ga", "Ga", "Ga", "Ga", "Ga", "N", "N", "N", "N", "N", "N", "N", "N", "Ga", "Ga", "Ga", "Ga", "Ga", "Ga", "Ga", "Ga", "N", "N", "N", "N", "N", "N", "N", "N", "Na", "Na", "Na", "Na", "Na", "Na", "Na", "Na", "Na", "Na", "Na", "Na", "Na", "Na", "Na", "Na", "Na", "Na", "Na", "Na", "Na", "Na", "Na", "Na", "Na", "Na", "Na", "Na", "Na", "Na", "Na", "Na", "Na", "Na", "Na", "Na", "Na", "Na", "Na", "Na", "Na", "Na", "Na", "Na"], "positions_angstrom": [[-6.354, -5.014, 5.717], [-3.177, -10.187, 5.717], [-3.177, -5.014, 5.717], [-0.001, -10.187, 5.717], [-0.001, -5.014, 5.717], [-3.177, -15.36, 5.717], [3.175, -10.187, 5.717], [-6.354, -10.187, 5.717], [-0.002, -13.566, 5.5], [-3.178, -8.393, 5.5], [-3.178, -3.22, 5.5], [-0.002, -8.393, 5.5], [-0.002, -3.22, 5.5], [-3.178, -13.566, 5.5], [3.175, -8.393, 5.5], [-6.354, -8.393, 5.5], [-4.766, -2.602, 6.298], [-1.59, -7.775, 6.298], [-1.59, -2.602, 6.298], [1.586, -7.775, 6.298], [1.586, -2.602, 6.298], [-1.59, -12.948, 6.298], [4.763, -7.775, 6.298], [-4.766, -7.775, 6.298], [1.587, -11.006, 6.34], [-1.589, -5.833, 6.34], [4.763, -11.006, 6.34], [1.587, -5.833, 6.34], [-7.942, -5.833, 6.34], [-1.589, -11.006, 6.34], [-4.765, -11.006, 6.34], [-4.765, -5.833, 6.34], [-4.764, -5.164, 8.232], [-1.588, -10.337, 8.232], [-1.588, -5.164, 8.232], [1.588, -10.337, 8.232], [1.588, -5.164, 8.232], [-7.941, -5.164, 8.232], [4.764, -10.337, 8.232], [-4.764, -10.337, 8.232], [-4.764, -3.215, 8.232], [-1.588, -8.388, 8.232], [-1.588, -3.215, 8.232], [1.588, -8.388, 8.232], [1.588, -3.215, 8.232], [-1.588, -13.561, 8.232], [4.764, -8.388, 8.232], [-4.764, -8.388, 8.232], [0.015, -12.934, 9.103], [-3.159, -7.76, 9.101], [-3.196, -2.576, 9.104], [-0.014, -7.758, 9.104], [0.014, -2.582, 9.088], [-3.192, -12.923, 9.102], [3.191, -7.762, 9.103], [-6.364, -7.748, 9.096], [-0.002, -10.979, 9.126], [-3.178, -5.808, 9.126], [3.177, -10.97, 9.143], [-0.0, -5.806, 9.132], [-0.002, -0.634, 9.129], [-3.176, -10.971, 9.144], [3.175, -5.81, 9.122], [-6.352, -5.799, 9.145], [-6.371, -5.155, 11.031], [-3.188, -10.324, 11.021], [-3.164, -5.177, 10.978], [0.016, -10.347, 10.981], [-0.02, -5.165, 10.992], [0.008, 0.0, 10.986], [3.153, -10.324, 11.025], [3.199, -5.182, 10.974], [0.022, -13.558, 10.998], [-3.134, -8.378, 10.999], [-3.217, -3.221, 11.006], [-0.031, -8.385, 11.013], [0.024, -3.218, 10.986], [-3.214, -13.567, 11.004], [3.2, -8.377, 11.003], [-6.371, -8.398, 10.996], [1.564, -12.858, 12.018], [-1.587, -7.66, 12.004], [-1.591, -2.451, 11.56], [1.586, -7.604, 11.594], [-7.953, -7.69, 11.932], [-1.594, -12.794, 11.579], [-4.772, -12.86, 11.999], [-4.75, -7.624, 11.583], [1.578, -10.915, 11.961], [-1.596, -5.723, 11.964], [4.76, -10.979, 11.949], [1.591, -5.772, 11.941], [-7.954, -5.765, 11.962], [-1.583, -10.967, 11.953], [-4.768, -10.917, 11.966], [-4.767, -5.799, 11.955], [0.047, -20.237, 13.72], [0.17, -23.401, 14.788], [-0.038, -16.474, 13.897], [-3.158, -20.905, 13.836], [-5.86, -23.321, 14.906], [3.186, -21.405, 13.876], [-3.208, -15.465, 13.777], [-6.385, -16.336, 13.876], [2.987, -15.077, 13.711], [-9.503, -15.115, 13.724], [-0.063, -13.207, 14.711], [2.662, -18.71, 17.842], [1.43, -21.874, 17.614], [0.284, -16.194, 17.506], [-1.148, -19.6, 17.278], [-2.631, -22.943, 17.288], [-0.957, -10.668, 17.469], [-2.488, -13.954, 17.324], [-3.747, -17.326, 17.22], [-5.202, -20.607, 17.508], [-6.38, -14.984, 17.649], [-7.658, -18.156, 17.502], [0.823, -19.137, 20.522], [-0.62, -22.429, 20.522], [-1.776, -16.786, 20.522], [-3.219, -20.078, 20.522], [-4.663, -23.369, 20.522], [3.422, -21.488, 20.522], [-4.374, -14.435, 20.522], [-5.818, -17.726, 20.522], [2.267, -15.845, 20.522], [-8.417, -15.375, 20.522], [-0.332, -13.494, 20.522], [2.844, -18.667, 23.498], [1.401, -21.959, 23.498], [0.246, -16.316, 23.498], [-1.198, -19.607, 23.498], [-2.642, -22.899, 23.498], [-0.909, -10.673, 23.498], [-2.353, -13.964, 23.498], [-3.797, -17.256, 23.498], [-5.24, -20.548, 23.498], [-6.396, -14.905, 23.498], [-7.839, -18.197, 23.498]]}, "structure_relaxed_by_DFT": {"cell_angstrom": [[-9.529, -5.173, 0.0], [6.352, -10.345, 0.0], [0.0, 0.0, 28.998]], "elements": ["Ga", "Ga", "Ga", "Ga", "Ga", "Ga", "Ga", "Ga", "N", "N", "N", "N", "N", "N", "N", "N", "Ga", "Ga", "Ga", "Ga", "Ga", "Ga", "Ga", "Ga", "N", "N", "N", "N", "N", "N", "N", "N", "Ga", "Ga", "Ga", "Ga", "Ga", "Ga", "Ga", "Ga", "N", "N", "N", "N", "N", "N", "N", "N", "Ga", "Ga", "Ga", "Ga", "Ga", "Ga", "Ga", "Ga", "N", "N", "N", "N", "N", "N", "N", "N", "Ga", "Ga", "Ga", "Ga", "Ga", "Ga", "Ga", "Ga", "N", "N", "N", "N", "N", "N", "N", "N", "Ga", "Ga", "Ga", "Ga", "Ga", "Ga", "Ga", "Ga", "N", "N", "N", "N", "N", "N", "N", "N", "Na", "Na", "Na", "Na", "Na", "Na", "Na", "Na", "Na", "Na", "Na", "Na", "Na", "Na", "Na", "Na", "Na", "Na", "Na", "Na", "Na", "Na", "Na", "Na", "Na", "Na", "Na", "Na", "Na", "Na", "Na", "Na", "Na", "Na", "Na", "Na", "Na", "Na", "Na", "Na", "Na", "Na", "Na", "Na"], "positions_angstrom": [[-6.354, -5.014, 5.717], [-3.177, -10.187, 5.717], [-3.177, -5.014, 5.717], [-0.001, -10.187, 5.717], [-0.001, -5.014, 5.717], [-3.177, -15.36, 5.717], [3.175, -10.187, 5.717], [-6.354, -10.187, 5.717], [-0.002, -13.566, 5.5], [-3.178, -8.393, 5.5], [-3.178, -3.22, 5.5], [-0.002, -8.393, 5.5], [-0.002, -3.22, 5.5], [-3.178, -13.566, 5.5], [3.175, -8.393, 5.5], [-6.354, -8.393, 5.5], [-4.766, -2.602, 6.298], [-1.59, -7.775, 6.298], [-1.59, -2.602, 6.298], [1.586, -7.775, 6.298], [1.586, -2.602, 6.298], [-1.59, -12.948, 6.298], [4.763, -7.775, 6.298], [-4.766, -7.775, 6.298], [1.587, -11.006, 6.34], [-1.589, -5.833, 6.34], [4.763, -11.006, 6.34], [1.587, -5.833, 6.34], [-7.942, -5.833, 6.34], [-1.589, -11.006, 6.34], [-4.765, -11.006, 6.34], [-4.765, -5.833, 6.34], [-4.764, -5.164, 8.232], [-1.588, -10.337, 8.232], [-1.588, -5.164, 8.232], [1.588, -10.337, 8.232], [1.588, -5.164, 8.232], [-7.941, -5.164, 8.232], [4.764, -10.337, 8.232], [-4.764, -10.337, 8.232], [-4.764, -3.215, 8.232], [-1.588, -8.388, 8.232], [-1.588, -3.215, 8.232], [1.588, -8.388, 8.232], [1.588, -3.215, 8.232], [-1.588, -13.561, 8.232], [4.764, -8.388, 8.232], [-4.764, -8.388, 8.232], [0.016, -12.939, 9.115], [-3.156, -7.765, 9.116], [-3.197, -2.583, 9.122], [-0.017, -7.764, 9.124], [0.016, -2.588, 9.102], [-3.194, -12.929, 9.119], [3.193, -7.768, 9.116], [-6.365, -7.755, 9.113], [-0.001, -10.985, 9.105], [-3.178, -5.812, 9.106], [3.177, -10.975, 9.123], [-0.0, -5.81, 9.111], [-0.001, -0.639, 9.108], [-3.176, -10.975, 9.122], [3.175, -5.815, 9.1], [-6.353, -5.804, 9.124], [-6.373, -5.163, 11.027], [-3.19, -10.327, 11.02], [-3.158, -5.187, 10.98], [0.02, -10.355, 10.976], [-0.023, -5.173, 10.99], [0.012, -0.009, 10.983], [3.151, -10.329, 11.023], [3.205, -5.195, 10.969], [0.029, -13.564, 10.98], [-3.124, -8.38, 10.982], [-3.221, -3.228, 10.992], [-0.031, -8.391, 10.998], [0.033, -3.222, 10.971], [-3.216, -13.574, 10.985], [3.212, -8.381, 10.985], [-6.374, -8.407, 10.981], [1.559, -12.879, 12.086], [-1.584, -7.685, 12.096], [-1.59, -2.472, 11.56], [1.592, -7.625, 11.595], [-7.955, -7.711, 11.996], [-1.592, -12.814, 11.578], [-4.77, -12.884, 12.078], [-4.745, -7.646, 11.586], [1.577, -10.919, 11.934], [-1.593, -5.726, 11.941], [4.761, -10.997, 11.91], [1.593, -5.792, 11.899], [-7.954, -5.768, 11.939], [-1.581, -10.987, 11.908], [-4.765, -10.919, 11.939], [-4.766, -5.818, 11.914], [0.017, -20.257, 13.697], [0.259, -23.45, 14.801], [-0.056, -16.465, 13.868], [-3.152, -20.97, 13.825], [-5.719, -23.372, 14.914], [3.188, -21.451, 13.857], [-3.235, -15.421, 13.762], [-6.397, -16.36, 13.864], [2.976, -15.103, 13.72], [-9.517, -15.09, 13.699], [0.029, -13.182, 14.746], [2.657, -18.696, 17.809], [1.443, -21.874, 17.588], [0.284, -16.196, 17.433], [-1.146, -19.576, 17.155], [-2.576, -22.939, 17.213], [-0.953, -10.666, 17.412], [-2.461, -13.97, 17.279], [-3.806, -17.347, 17.124], [-5.213, -20.632, 17.463], [-6.383, -14.981, 17.632], [-7.649, -18.166, 17.506], [0.82, -19.138, 20.498], [-0.623, -22.43, 20.498], [-1.778, -16.787, 20.498], [-3.222, -20.078, 20.498], [-4.666, -23.37, 20.498], [3.419, -21.489, 20.498], [-4.377, -14.435, 20.498], [-5.821, -17.727, 20.498], [2.264, -15.846, 20.498], [-8.419, -15.376, 20.498], [-0.334, -13.495, 20.498], [2.842, -18.668, 23.475], [1.398, -21.959, 23.475], [0.243, -16.316, 23.475], [-1.201, -19.608, 23.475], [-2.644, -22.9, 23.475], [-0.912, -10.673, 23.475], [-2.356, -13.965, 23.475], [-3.8, -17.257, 23.475], [-5.243, -20.549, 23.475], [-6.398, -14.906, 23.475], [-7.842, -18.197, 23.475]]}, "work_of_adhesion_is_capped": "The calculated work to part is larger than the metal's own work of cohesion, so the work of adhesion is the latter. The work to part is the interface's, and a margin of under about 0.1 J/m² doesn't settle which would break first.", "notes_on_the_results": {"warnings": ["The first layer's atoms have moved sideways against one another by 1.2 Å in rms, so that layer has turned or rearranged under the rest of the film, and the results are for that structure. In PET-MAD this placing takes 0.98 J/m² to part, against a median of 0.94 for all 16.", "The ceramic's top, from which the height is taken, is at its highest Ga, and 0.26 Å above the bare face's. Of the atoms in its outer 1 Å, 4 of 16 Ga have risen by 0.39 to 0.49 Å and 3 of 16 N have risen by 0.10 Å. The rest have kept their heights within 0.1 Å."]}, "run_times": ["search of a film's placings with PET-MAD (140 atoms): 110 s on 16 vCPUs (AMD EPYC).", "r²SCAN+rVV10 relaxation of a slab, 5 runs (44 to 140 atoms): 35 to 1,019 s each on 16 vCPUs (AMD EPYC, Intel Xeon).", "r²SCAN+rVV10 levels of a slab (140 atoms): 101 s on 16 vCPUs (AMD EPYC)."]}